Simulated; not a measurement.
{"material": "amorphous Sn₅₄Mg₂₆Ga₂₀ oxide", "nominal_atomic_percent": {"Ga": 7.58, "Mg": 9.85, "O": 62.12, "Sn": 20.45}, "how_its_cells_were_made": "The learned potential PET-MAD-S 1.6 cooled 6 melts of about 102 atoms (starting temperature 3300 to 3600 K) at 72 to 79 K/ps, with its pressure corrected to DFT's, to 45% of their starting temperature, and then to 300 K in a few ps. VASP, in r²SCAN+rVV10 without spin, then relaxed each glass's atoms and volume at 0 K. Springs kept the hot anions from pairing. So fast a quench leaves more disorder than a real glass has, and the composition may really crystallise or unmix.", "cell": "Number 1 of 6. One cell's values scatter about the glass's.", "atoms_in_the_cell": {"Ga": 8, "Mg": 10, "O": 64, "Sn": 21}, "structure": {"method": "A learned potential's quench, last relaxed in r²SCAN+rVV10 by our DFT code.", "cubic_cell_side_angstrom": 10.785, "positions_angstrom": {"Ga": [[10.6, 6.78, 0.13], [1.99, 7.0, 8.26], [0.41, 6.56, 3.24], [7.95, 9.81, 4.07], [4.63, 5.48, 2.58], [4.68, 7.95, 9.54], [8.18, 8.67, 9.47], [2.51, 4.13, 7.02]], "Mg": [[6.41, 7.62, 1.05], [8.16, 1.73, 6.3], [9.95, 1.14, 3.82], [7.53, 5.34, 10.5], [2.68, 10.44, 9.53], [7.05, 10.74, 1.14], [2.61, 3.24, 3.82], [7.01, 4.01, 2.22], [2.95, 6.5, 5.04], [9.8, 3.87, 1.51]], "O": [[0.11, 0.17, 0.12], [7.2, 8.31, 2.98], [0.7, 0.48, 5.17], [3.22, 1.41, 3.54], [1.11, 5.91, 9.68], [0.98, 10.58, 2.56], [6.76, 4.23, 9.08], [5.22, 4.18, 1.41], [1.09, 0.33, 8.19], [8.04, 7.46, 7.95], [5.11, 2.23, 5.72], [3.86, 0.26, 7.94], [3.78, 8.89, 0.05], [7.62, 3.64, 5.96], [0.38, 7.82, 7.72], [7.0, 1.53, 7.86], [3.65, 6.47, 8.96], [7.46, 6.05, 1.48], [3.17, 6.01, 1.31], [2.12, 2.95, 5.67], [1.05, 8.16, 0.88], [5.9, 6.57, 10.08], [2.77, 1.12, 0.14], [6.76, 8.91, 5.4], [1.12, 3.34, 8.02], [2.73, 8.74, 8.39], [8.85, 4.63, 3.26], [9.43, 9.65, 8.56], [4.86, 7.39, 2.39], [0.33, 5.54, 1.6], [4.43, 7.72, 5.49], [3.8, 4.8, 4.21], [2.06, 7.25, 3.46], [10.72, 5.9, 4.91], [8.17, 0.72, 10.41], [9.82, 5.13, 7.23], [9.77, 0.88, 7.14], [2.02, 9.22, 5.81], [8.32, 0.63, 4.76], [8.88, 10.42, 2.4], [9.4, 5.56, 10.13], [3.49, 3.96, 10.14], [5.35, 2.01, 9.77], [6.27, 2.94, 3.65], [6.81, 9.1, 10.63], [9.32, 2.66, 8.96], [8.01, 3.45, 0.63], [3.51, 9.46, 2.92], [6.24, 5.57, 3.79], [4.33, 10.41, 5.13], [2.51, 3.21, 1.8], [10.09, 2.71, 5.28], [6.24, 10.43, 3.24], [0.49, 3.38, 10.76], [9.82, 7.69, 2.83], [5.47, 1.31, 1.63], [10.67, 2.37, 2.47], [9.74, 8.82, 5.63], [4.16, 3.63, 7.67], [8.14, 6.43, 5.4], [9.4, 8.2, 0.1], [2.25, 5.89, 6.75], [5.41, 8.56, 7.9], [5.62, 5.57, 6.83]], "Sn": [[10.33, 9.4, 1.53], [1.98, 4.71, 0.45], [4.94, 4.99, 9.0], [7.38, 2.43, 9.75], [10.44, 4.31, 9.01], [4.26, 2.5, 0.63], [5.06, 1.78, 7.71], [9.28, 4.47, 5.27], [0.63, 1.94, 6.59], [3.83, 9.35, 6.81], [9.68, 7.07, 6.63], [5.82, 4.17, 5.25], [5.25, 8.78, 3.91], [6.48, 7.36, 6.62], [8.08, 6.56, 3.28], [1.17, 1.55, 1.24], [2.32, 10.48, 4.17], [5.24, 1.28, 3.75], [0.19, 9.77, 6.87], [9.86, 0.67, 9.23], [2.94, 7.99, 1.66]]}}, "density": {"method": "The volume that VASP's r²SCAN+rVV10 gave after the learned potential's quench.", "known_error": "It was 4% from the measured density (root mean square) in 45 oxide glasses and dense films.", "g_per_cm3": 5.71}, "thermal_conductivity": {"method": "Calculated by the harmonic theory of Allen and Feldman, in r²SCAN+rVV10 without spin, by our plane-wave PAW DFT code. That relaxed the cell's atoms again at its volume, to 0.003 eV/Å, and found its force constants by perturbation theory, at 500 eV and Γ. They were interpolated to 4×4×4 wavevectors, with the long-ranged forces of the Born charges. A mode's diffusivity sums its couplings to the others by the heat flux, and we gave that sum's delta function a Gaussian's standard deviation of 1.1 meV, which is four spacings of the lower half of the modes. The modes have Bose–Einstein statistics, and the structure is frozen at every temperature. Anharmonicity, the long free paths of sound waves, any electrons' heat and a film's interfaces are left out.", "known_error": "It usually reads low, and it failed its check on films. For about 55 bulk oxide glasses at room temperature, it gave a median 0.8 of the measured value, and 0.65 to 1.1 for eight in ten. About a quarter of those were measured as diffusivities, which we multiplied by our own heat capacities. For 19 oxide and nitride films the median was 0.8 too, but that range was 0.5 to 1.6, and it predicted the changes between one laboratory's films no better than assuming none. In–Zn and In–Ga–Zn oxides read 0.45 to 0.75, and no oxide of Hf or Zr could be checked. Other temperatures are nearly unchecked, and the cold values can be much lower still, as Si₃N₄'s was at 100 K.", "at_300_k_w_per_m_k": 0.873, "along_x_y_and_z_at_300_k_w_per_m_k": [0.9, 0.887, 0.833], "by_temperature_w_per_m_k": {"100 K": 0.435, "150 K": 0.607, "200 K": 0.728, "250 K": 0.814, "300 K": 0.873, "400 K": 0.947, "500 K": 0.987, "600 K": 1.01}}, "dielectric_response": {"method": "Perturbation theory in r²SCAN+rVV10 by our DFT code, on a shifted 2×2×2 mesh, with the ions' part from the harmonic modes at Γ. One soft mode can dominate that part in a cell.", "known_error": "These weren't themselves checked against measurements. In 356 oxide cells both constants were a median 2% above those of a method in VASP, whose static constant erred by about 25% against measured oxides. That one was 1.6 to 1.8 times too high for five of nine films with much La or Zr, and only 0.4 to 0.6 of the four highest measured constants, those of Nb₂O₅, SrTa₂O₆, LaLuO₃ and a bismuth borate.", "electronic_dielectric_constant": 3.83, "static_dielectric_constant": 14.6, "mean_born_charges_e": {"Ga": 3.0, "Mg": 2.14, "O": -2.02, "Sn": 3.98}}, "run_times": ["r²SCAN+rVV10 relaxation, perturbation theory with a field and Allen–Feldman sums in our DFT code (103 atoms): 563 s on 16 vCPUs (AMD EPYC)."]}